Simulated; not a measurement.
{"formula": "Bi2WO6", "space_group": "Pca2_1", "property": "an insulator's quasiparticle gap, with spin–orbit coupling", "method": {"name": "G₀W₀ with spin–orbit coupling, starting from the crystal as relaxed in r²SCAN", "program": "dft", "run_in": "G₀W₀ with spin–orbit coupling", "as_run": ["G₀W₀ from r²SCAN, by the DFT code, on the structure that r²SCAN relaxed in the DFT code, with the screening's full dependence on frequency and without phonons. Each band edge is then moved as spin–orbit coupling moves it in r²SCAN."], "by_quantity": ["band gap, least direct gap: G₀W₀ from r²SCAN, plus r²SCAN's shift by spin–orbit coupling"], "in_general": "One step of many-body perturbation theory corrects the band edges, usually r²SCAN's. With elements beyond Ni, each then moves as spin–orbit coupling moves it in r²SCAN. Excitons and phonons are left out. On 23 heavy-atom crystals it missed measured gaps by 0.2 eV on average and 0.9 at worst, mostly too wide. Beyond those, CsF's was 0.8 too narrow. Copper's filled d levels make gaps about 1 eV too narrow, probably partly because our basis is incomplete. The DFT code calculates the quasiparticle levels, and r²SCAN's with and without the coupling. Our own scripts extrapolate the first in plane waves and k-points, interpolate them onto the crystal's denser bands, and add the coupling's effect.", "caveats": ["No parameter was fitted to measurement, but r²SCAN is G₀W₀'s usual start here because it came nearest to measured gaps in tests, which may have included this crystal."]}, "notes": ["G₀W₀ from r²SCAN, by the DFT code, on the structure that r²SCAN relaxed in the DFT code, with the screening's full dependence on frequency and without phonons. Each band edge is then moved as spin–orbit coupling moves it in r²SCAN."], "structure": {"cell": {"a": 5.48, "b": 16.569, "c": 5.5}, "sites": [["Bi", "4a", 0.0228, 0.0768, 0], ["Bi", "4a", 0.0242, 0.5768, 0.4917], ["W", "4a", -0.0042, 0.7503, 0.0297], ["O", "4a", 0.0701, 0.1422, 0.6092], ["O", "4a", 0.0755, 0.643, 0.0977], ["O", "4a", 0.2149, 0.7694, 0.7952], ["O", "4a", 0.2283, 0.2688, 0.8498], ["O", "4a", 0.2356, 1.0003, 0.2863], ["O", "4a", 0.2352, 0.5005, 0.7766]], "relaxed_in": "r²SCAN", "starting_structure": "a measured one from the Crystallography Open Database"}, "values": {"band_gap_by_G₀W₀_plus_r²SCAN's_shift_by_spin–orbit_coupling_in_eV": 3.66, "least_direct_gap_by_G₀W₀_plus_r²SCAN's_shift_by_spin–orbit_coupling_in_eV": 3.68, "excess_of_the_least_direct_gap_over_the_band_gap_by_G₀W₀_plus_r²SCAN's_shift_by_spin–orbit_coupling_in_eV": 0.01}, "notes_on_the_results": {"notes": ["Band gap in G₀W₀, with spin–orbit coupling: 3.66 eV, indirect, from Γ to a point near k = (0.16, 0.04, 0). At their nearest, the two edges' k-points lie 0.18 Å⁻¹ apart. The least direct gap is 3.68 eV, at a point near k = (0.16, 0.04, 0). Other k-points, in another valley or along a flat band, lie so near an edge in energy that whether the gap is direct is too close to tell. Here k is in the reciprocal axes of the conventional cell. Without the coupling the band gap is 3.73 eV. The steps and the error that follow are of that gap.", "In r²SCAN, G₀W₀'s two edge states lie 2.57 eV apart. With bare exact exchange in place of r²SCAN's exchange and correlation they would lie 11.3 eV apart, so screening takes back 7.5 eV. The quasiparticles' weights Z are 0.76 at the top and 0.79 at the bottom.", "Convergence: 12 k-points, with the screening and the empty bands cut off at 100 eV, give an unconverged 3.58 eV. Extrapolating the mesh, from 4 and 12 points, changes that by +0.01 eV. Extrapolating the basis, by runs with harder PAW files and cutoffs of up to 260 eV on a coarser mesh, and by a remainder that is fitted to higher cutoffs in small cells, changes it by +0.14 eV. The numerical error is about ±0.06 eV, mostly from the basis."], "on_the_method": {"caveats": ["The numerical error is about ±0.06 eV, mostly from the basis."], "uncertainty_of_the_calculation": {"band gap": "0.06 eV"}}}, "run_times": {"this_calculation": ["G₀W₀@r²SCAN quasiparticle energies with their ground state, 3 runs (36 atoms): from 50 s (2 k-points, 1,294 bands, 100 eV screening cutoff) to 3.2 min (4 k-points, 1,294 bands, 100 eV screening cutoff) on 4 vCPUs (AMD EPYC), summing to 5.7 min.", "G₀W₀@r²SCAN quasiparticle energies with their ground state, 2 runs (36 atoms): 92 s (2 k-points, 2,623 bands, 165 eV screening cutoff) and 2.6 min (12 k-points, 1,294 bands, 100 eV screening cutoff) on 16 vCPUs (AMD EPYC).", "G₀W₀@r²SCAN quasiparticle energies with their ground state (36 atoms, 2 k-points, 4,974 bands, 260 eV screening cutoff): 2.7 min on 60 vCPUs (AMD EPYC).", "r²SCAN single point with band energies, 2 runs (36 atoms, 18 k-points): 27 s (bands at 5 k-points) and 29 s (bands at 3 k-points) on 4 vCPUs (AMD EPYC).", "r²SCAN+SOC single point with band energies (36 atoms, 18 k-points, with a search for the band edges over many further k-points): 3.4 min on 16 vCPUs (Intel Xeon).", "Together these used 5.2 vCPU-hours."]}}